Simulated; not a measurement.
{"formula": "Ba3Fe3NbSi2O14", "space_group": "P321", "property": "Bader charges", "method": {"name": "r²SCAN+U (U = 2.5 eV on Fe), with Bader's analysis of the density", "program": "our DFT code", "known_error": "In our tests on over 100 crystals, our DFT code's and VASP's mean charges of an element differed by 0.01 e in the median, and by about 0.3 e at most, in perchlorates, where our DFT code's match a calculation with all the electrons."}, "notes": ["Sites are numbered by element in the order of the structure's list, and are given only where an element's atoms differ by 0.05 e or more.", "A Bader charge is not an oxidation state: in a salt it's usually smaller, and in an alloy it also counts how the atoms share the space.", "Our own script averages the atoms' charges, and gives any maximum of the density on a bond between two like atoms of a non-metal or metalloid to those atoms.", "The remaining notes are on the crystal's structure and ground state.", "In our tests on oxides, the gap in r²SCAN with a U missed measured ones by 0.5 eV on average, and was about as often too wide as too narrow.", "r²SCAN+U can choose the wrong magnetic order, or give one to a crystal that really has none."], "caution": "The crystal's structure or ground state is in some doubt; see the notes after the results.", "structure": {"cell": {"a": 8.577, "c": 5.249}, "sites": [["Ba", "3e", 0.4317, 0, 0], ["Fe", "3f", 0.7478, 0, 0.5], ["Nb", "1a", 0, 0, 0], ["Si", "2d", "1/3", "2/3", 0.5234], ["O", "2d", "1/3", "2/3", 0.2191], ["O", "6g", 0.1006, 0.2158, 0.224], ["O", "6g", 0.1769, 0.7016, 0.6476]], "relaxed_in": "r²SCAN+U (U = 2.5 eV on Fe)", "starting_structure": "a calculated one from the Materials Project"}, "values": {"mean_charges_e": {"Ba": 1.66, "Fe": 1.88, "Nb": 2.9, "Si": 3.3, "O": -1.44}, "charges_of_unlike_sites_e": {"O1": -1.63, "O2": -1.27, "O3": -1.54}, "mean_basin_volumes_Å3": {"Ba": 24.3, "Fe": 9.2, "Nb": 8.8, "Si": 2.9, "O": 15.7}}, "ground_state": {"method": "r²SCAN+U", "program": "our DFT code", "energy_above_hull_meV_per_atom": 3, "magnetic_order": "ferrimagnetic", "kind_of_order_is_decided_in_this_method": false}, "notes_on_the_results": {"notes": ["The remaining notes are on the crystal's structure and ground state.", "The magnetic order is undecided, since most of the net moment is that of Fe spins, alone or in chains or layers, on which the other spins' couplings largely cancel, and no order was obtained that differs only in that these alternate.", "A non-collinear magnetic order, of which none was calculated, is likely to be lower."]}, "run_times": {"this_property": ["Our DFT code, r²SCAN+U single point with Bader charges (23 atoms, 144 k-points, spin-polarised): 66 s on 16 vCPUs (AMD EPYC)."]}}